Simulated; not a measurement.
{"material": "amorphous SiO₂/largely crystalline HfO₂ with an oxide layer of 75% Be and 25% Ga", "family": "dipole layers between amorphous silica and largely crystalline hafnia", "design": {"dopant": "Ga", "codopant": "Be", "share": 75}, "added_cations_1e14_per_cm2": {"Be": 5.44, "Ga": 1.81}, "method": "Learned potentials made this structure. NEP89 quenched the two films, and PET-MAD relaxed them, and then, with every mass set to 25 u, melted the middle of the stack at 5000 K, held it at 3200 K for 4.5 ps, cooled it to 1400 K in 9 ps and then to 100 K, and relaxed it. r²SCAN at 500 eV (PAW, Γ point, dipole correction) then relaxed it for up to 12 steps, towards 0.12 eV/Å. Atoms tagged 0 stayed where the potentials put them, and those tagged 2 moved as one body. The undoped stacks' and crystalline oxides' values were calculated beforehand in the DFT code, with the same PAW files. A threshold shift is the vacuum step of a blank, which is the same stack with a layer of HfO₂, less this stack's.", "check_against_measurements": "This method missed its check: for six elements, differences between mean shifts were 0.32 V off, where 0.25 was allowed and predicting no change gives 0.44. That supports a large change's direction, and not its size. The other quantities are unchecked. No measured shift was compared for Be. No measured shift was compared for Ga.", "limits": "There is no silicon channel, gate metal or fixed charge, and the layer was put at the interface by hand. The potentials have no explicit long-range electrostatics. PET-MAD's energies favour large dipoles more than r²SCAN's do, so it probably exaggerates differences between layers. The slab's free faces can set its gap. The melt's height is fixed by an assumed volume for each oxide, which the added thickness mostly repeats.", "note": "This is one small glass. Its step scatters from glass to glass by 0.6 to 1.2 V, depending on the layer, so only the mean of many is a prediction. A state's shares are as the DFT code divides it among the atoms, and another division would give other shares.", "zero_of_the_shifts": "The blank only adds HfO₂ to HfO₂, which should shift nothing, yet its vacuum step lies 0.26 ± 0.05 V from that of the stack with no layer, for an unknown cause. So the zero of these shifts is unsure by about that much, and those from the blank were mostly more negative than the measured ones.", "threshold_shift_of_all_cells_V": {"mean": 0.144, "standard_error": 0.078, "cells": 127, "mean_from_the_stack_with_no_layer": 0.412}, "r2SCAN": {"vacuum_step_hafnia_less_silica_eV": -1.533, "slab_gap_eV": 3.891, "highest_filled_state_shares": {"O": 0.95, "Si": 0.03, "Hf": 0.01, "Ga": 0.0, "Be": 0.01}, "lowest_empty_state_shares": {"O": 0.44, "Si": 0.0, "Hf": 0.56, "Ga": 0.0, "Be": 0.0}, "threshold_shift_V": 0.526, "largest_force_left_eV_per_angstrom": 0.086, "dopants": {"Be": {"effective_coordination_number": 3.25, "oxygen_bond_angstrom": 1.587, "share_of_its_oxygens_on_Si": 0.35, "share_of_its_oxygens_on_Hf": 0.7}, "Ga": {"effective_coordination_number": 4.38, "oxygen_bond_angstrom": 1.864, "share_of_its_oxygens_on_Si": 0.25, "share_of_its_oxygens_on_Hf": 0.75}}, "Si_O_Si_bridges": 41, "oxygens_on_one_Si": 13, "O_O_bonds": 0}, "structure_from_the_learned_potentials": {"cell_angstrom": [10.5, 10.5, 28.0], "elements": "O Si O Si O O O O O O Si O Si O O O O Si O Si O O O Si O O Si O O O O Si Si Si O O Si O Si O O O O O O O Si Si Si O Si O Si Si O Si O O O O Si O Si Si O O O O O O Si O O Hf O O Hf Hf Hf Hf O Hf O O Hf O Hf Hf Hf Hf O Hf O O O Hf O O Hf Hf O O O O O O O O O O O Hf Hf O O O O O Hf O Hf Hf O Hf Hf O O O Hf O O O O O O O Hf O O O O O O O Ga O O Be O Be Be Be Be O Be O O O O Ga O", "tags": "01110011101001001010010001100110000011100011000111010000011110111111101121121222211212222111122112211222212212121121222121121112222112111112121111111111111111111", "positions_angstrom": [[3.092, 1.121, 7.651], [0.846, 9.28, 10.522], [5.555, 5.554, 9.456], [6.187, 9.123, 11.064], [2.183, 6.984, 5.86], [3.866, 6.94, 7.901], [1.83, 2.332, 9.56], [10.258, 8.382, 9.688], [3.789, 1.764, 11.114], [9.058, 6.115, 8.569], [3.84, 6.832, 14.286], [5.565, 9.463, 7.493], [1.804, 0.98, 8.617], [0.325, 5.95, 10.596], [3.583, 2.873, 5.837], [0.832, 9.074, 6.499], [9.159, 2.106, 10.469], [8.568, 6.41, 7.059], [1.806, 10.168, 9.529], [7.041, 9.083, 8.055], [3.903, 4.361, 8.134], [9.693, 7.663, 12.241], [1.005, 6.893, 8.172], [4.42, 4.039, 6.62], [9.868, 6.897, 6.17], [7.15, 8.706, 12.296], [5.379, 1.655, 11.421], [9.535, 0.22, 5.491], [8.294, 2.97, 8.12], [1.029, 1.988, 11.935], [4.728, 8.472, 11.124], [8.001, 0.454, 6.023], [0.483, 0.132, 6.225], [3.167, 1.306, 6.046], [6.786, 10.088, 5.285], [8.024, 4.979, 6.436], [3.572, 5.232, 11.745], [7.772, 4.502, 10.374], [8.651, 5.111, 13.942], [7.524, 7.674, 7.301], [7.779, 2.079, 5.845], [0.487, 0.898, 7.672], [6.971, 8.842, 9.638], [9.464, 5.021, 12.553], [7.997, 10.326, 7.552], [5.934, 3.531, 6.827], [3.774, 6.914, 6.256], [8.079, 3.011, 9.751], [2.321, 2.495, 11.113], [1.906, 8.466, 11.405], [7.532, 3.424, 6.768], [5.662, 2.119, 12.922], [3.947, 5.738, 9.007], [5.308, 9.598, 5.896], [4.627, 8.132, 5.545], [0.841, 7.464, 6.648], [4.285, 0.281, 5.479], [6.25, 2.755, 10.29], [6.02, 0.268, 11.019], [10.32, 10.316, 11.255], [10.048, 1.343, 11.684], [4.343, 5.45, 5.792], [10.358, 6.809, 9.314], [6.148, 4.512, 10.52], [9.464, 5.925, 15.12], [3.56, 6.596, 12.642], [2.611, 3.955, 11.814], [3.117, 5.929, 10.332], [9.17, 1.397, 12.984], [1.712, 0.873, 5.414], [10.438, 6.266, 12.162], [5.636, 2.881, 18.204], [3.713, 3.076, 20.708], [7.011, 7.628, 14.753], [7.299, 5.967, 13.752], [8.913, 8.322, 22.662], [3.514, 9.872, 18.409], [10.21, 3.071, 22.291], [2.299, 8.324, 21.19], [4.962, 3.072, 22.292], [6.434, 10.072, 20.9], [6.389, 4.617, 17.399], [7.832, 7.896, 19.044], [8.962, 6.571, 20.705], [6.849, 0.641, 16.993], [8.913, 1.324, 22.662], [10.21, 6.571, 22.29], [10.211, 10.071, 22.291], [7.547, 1.322, 21.187], [0.846, 6.466, 15.244], [6.835, 9.217, 16.238], [3.732, 3.124, 18.549], [9.076, 10.001, 17.205], [8.962, 10.07, 20.705], [3.664, 8.324, 22.666], [1.812, 1.697, 15.782], [6.123, 3.717, 15.613], [3.664, 4.828, 22.666], [2.298, 4.825, 21.191], [6.306, 8.161, 17.812], [8.223, 3.742, 16.985], [0.854, 4.822, 22.713], [3.664, 1.325, 22.665], [8.914, 4.823, 22.663], [1.185, 6.574, 20.902], [4.335, 7.844, 17.902], [8.964, 3.072, 20.704], [6.107, 8.321, 22.71], [3.153, 3.183, 16.557], [6.435, 3.071, 20.902], [0.575, 8.339, 15.924], [4.961, 10.071, 22.292], [9.613, 0.365, 18.806], [10.002, 5.572, 18.503], [6.106, 1.321, 22.713], [1.1, 6.167, 13.308], [1.184, 3.072, 20.903], [1.185, 10.074, 20.902], [7.548, 4.822, 21.187], [0.012, 2.023, 18.343], [2.297, 1.323, 21.191], [2.918, 6.489, 18.449], [5.519, 10.081, 18.292], [7.547, 8.322, 21.187], [4.81, 2.458, 14.682], [4.39, 5.159, 17.646], [7.63, 4.997, 19.098], [3.713, 10.073, 20.707], [4.961, 6.571, 22.291], [6.434, 6.571, 20.9], [3.713, 6.575, 20.706], [7.866, 1.213, 18.923], [8.051, 1.567, 15.704], [0.856, 8.322, 22.714], [2.874, 1.289, 18.918], [2.98, 1.815, 14.271], [9.389, 3.76, 18.542], [5.13, 7.763, 14.35], [2.437, 4.66, 19.162], [0.856, 1.321, 22.715], [2.225, 8.37, 19.074], [6.106, 4.821, 22.713], [8.397, 3.589, 14.346], [2.549, 10.131, 16.625], [9.746, 9.568, 15.532], [5.123, 4.658, 11.767], [2.659, 7.754, 14.915], [3.321, 4.835, 16.291], [8.631, 8.821, 14.314], [3.35, 8.058, 11.534], [8.777, 6.403, 19.124], [8.633, 8.59, 12.718], [2.054, 8.911, 15.785], [6.728, 6.589, 16.583], [7.646, 3.132, 15.608], [5.287, 1.056, 15.885], [2.058, 5.821, 16.745], [3.818, 5.328, 14.88], [0.471, 3.05, 15.387], [9.596, 2.057, 14.62], [0.254, 0.507, 15.102]]}, "structure_after_r2SCAN": {"cell_angstrom": [10.5, 10.5, 28.0], "elements": "O Si O Si O O O O O O Si O Si O O O O Si O Si O O O Si O O Si O O O O Si Si Si O O Si O Si O O O O O O O Si Si Si O Si O Si Si O Si O O O O Si O Si Si O O O O O O Si O O Hf O O Hf Hf Hf Hf O Hf O O Hf O Hf Hf Hf Hf O Hf O O O Hf O O Hf Hf O O O O O O O O O O O Hf Hf O O O O O Hf O Hf Hf O Hf Hf O O O Hf O O O O O O O Hf O O O O O O O Ga O O Be O Be Be Be Be O Be O O O O Ga O", "tags": "01110011101001001010010001100110000011100011000111010000011110111111101121121222211212222111122112211222212212121121222121121112222112111112121111111111111111111", "positions_angstrom": [[3.092, 1.121, 7.651], [0.802, 9.29, 10.519], [5.528, 5.56, 9.493], [6.062, 9.084, 11.036], [2.183, 6.984, 5.86], [3.866, 6.94, 7.901], [1.757, 2.347, 9.531], [10.235, 8.373, 9.68], [3.648, 1.72, 11.086], [9.058, 6.115, 8.569], [3.551, 6.755, 14.292], [5.565, 9.463, 7.493], [1.804, 0.98, 8.617], [0.22, 5.925, 10.621], [3.583, 2.873, 5.837], [0.832, 9.074, 6.499], [9.059, 2.052, 10.451], [8.568, 6.41, 7.059], [1.787, 10.175, 9.542], [7.041, 9.083, 8.055], [3.903, 4.361, 8.134], [9.512, 7.614, 12.249], [1.005, 6.893, 8.172], [4.42, 4.039, 6.62], [9.868, 6.897, 6.17], [6.962, 8.62, 12.292], [5.23, 1.623, 11.427], [9.535, 0.22, 5.491], [8.294, 2.97, 8.12], [0.886, 2.011, 11.903], [4.619, 8.395, 11.038], [8.001, 0.454, 6.023], [0.483, 0.132, 6.225], [3.167, 1.306, 6.046], [6.786, 10.088, 5.285], [8.024, 4.979, 6.436], [3.461, 5.209, 11.716], [7.689, 4.463, 10.362], [8.376, 5.032, 13.928], [7.524, 7.674, 7.301], [7.779, 2.079, 5.845], [0.487, 0.898, 7.672], [6.923, 8.866, 9.64], [9.203, 4.983, 12.54], [7.997, 10.326, 7.552], [5.934, 3.531, 6.827], [3.774, 6.914, 6.256], [8.02, 2.989, 9.739], [2.197, 2.483, 11.098], [1.825, 8.462, 11.425], [7.532, 3.424, 6.768], [5.42, 2.105, 12.939], [3.947, 5.738, 9.007], [5.308, 9.598, 5.896], [4.627, 8.132, 5.545], [0.841, 7.464, 6.648], [4.285, 0.281, 5.479], [6.135, 2.729, 10.328], [5.875, 0.228, 11.061], [10.262, 10.301, 11.248], [9.932, 1.309, 11.68], [4.343, 5.45, 5.792], [10.349, 6.802, 9.316], [6.066, 4.475, 10.544], [9.186, 5.825, 15.118], [3.366, 6.546, 12.636], [2.514, 3.929, 11.81], [3.049, 5.896, 10.292], [9.003, 1.345, 12.946], [1.712, 0.873, 5.414], [10.226, 6.201, 12.165], [5.235, 2.772, 18.172], [3.254, 2.954, 20.723], [6.723, 7.548, 14.771], [7.026, 5.899, 13.751], [8.455, 8.2, 22.678], [3.103, 9.766, 18.427], [9.752, 2.949, 22.306], [1.84, 8.202, 21.205], [4.504, 2.95, 22.307], [5.975, 9.95, 20.915], [6.003, 4.532, 17.382], [7.375, 7.777, 19.067], [8.504, 6.449, 20.72], [6.395, 0.623, 16.962], [8.454, 1.202, 22.677], [9.751, 6.449, 22.305], [9.753, 9.948, 22.306], [7.089, 1.2, 21.202], [0.565, 6.363, 15.233], [6.491, 9.19, 16.233], [3.331, 3.016, 18.556], [8.798, 9.813, 17.271], [8.504, 9.948, 20.72], [3.206, 8.202, 22.681], [1.494, 1.614, 15.757], [5.788, 3.651, 15.591], [3.205, 4.706, 22.682], [1.839, 4.703, 21.206], [5.919, 8.116, 17.788], [7.844, 3.656, 16.983], [0.396, 4.7, 22.728], [3.205, 1.203, 22.68], [8.455, 4.701, 22.678], [0.726, 6.452, 20.917], [3.974, 7.748, 18.004], [8.505, 2.95, 20.719], [5.648, 8.199, 22.726], [2.792, 3.11, 16.556], [5.977, 2.949, 20.917], [0.276, 8.222, 15.922], [4.503, 9.949, 22.307], [9.184, 0.265, 18.843], [9.571, 5.472, 18.547], [5.647, 1.199, 22.728], [0.87, 6.049, 13.317], [0.726, 2.95, 20.918], [0.726, 9.952, 20.918], [7.09, 4.7, 21.202], [-0.422, 1.926, 18.407], [1.838, 1.201, 21.206], [2.538, 6.387, 18.492], [5.094, 10.03, 18.247], [7.089, 8.2, 21.202], [4.435, 2.461, 14.625], [4.019, 5.067, 17.68], [7.188, 4.883, 19.113], [3.254, 9.951, 20.722], [4.502, 6.449, 22.306], [5.975, 6.449, 20.915], [3.255, 6.452, 20.722], [7.427, 1.102, 18.915], [7.699, 1.475, 15.7], [0.397, 8.2, 22.73], [2.458, 1.187, 18.907], [2.628, 1.774, 14.221], [8.962, 3.658, 18.568], [4.844, 7.681, 14.372], [2.035, 4.545, 19.176], [0.397, 1.199, 22.73], [1.799, 8.254, 19.082], [5.647, 4.698, 22.728], [8.089, 3.51, 14.331], [2.22, 10.027, 16.619], [9.447, 9.463, 15.589], [5.016, 4.654, 11.769], [2.377, 7.678, 14.918], [2.979, 4.763, 16.329], [8.363, 8.705, 14.352], [3.253, 8.018, 11.506], [8.324, 6.284, 19.145], [8.417, 8.478, 12.765], [1.734, 8.816, 15.774], [6.361, 6.524, 16.595], [7.306, 3.061, 15.587], [4.879, 1.034, 15.811], [1.721, 5.726, 16.77], [3.487, 5.248, 14.897], [0.145, 2.954, 15.389], [9.264, 1.955, 14.63], [-0.077, 0.412, 15.144]]}, "run_times": ["melt and quench of 2 cells with the learned potential PET-MAD, 64 runs (161 atoms): 1,880 to 5,848 s each on 4 vCPUs (AMD EPYC, Intel Xeon).", "r²SCAN relaxation, 127 runs (161 atoms): 128 to 845 s each on 16 vCPUs (AMD EPYC, Intel Xeon).", "HSE06 single point, 4 runs (161 atoms): 317 to 617 s each on 16 vCPUs (AMD EPYC)."]}